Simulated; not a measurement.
{"formula": "K2Am2Ti3O10", "space_group": "Fmm2", "property": "magnetic ground state among collinear orders", "method": {"name": "r²SCAN", "program": "dft", "known_error": "On compounds of Ce, Yb and the actinides in our tests, it told rightly whether a magnet has a net moment or is an antiferromagnet in 29 of 41, and gave moments to 30 of 43 that have no magnetic order."}, "notes": ["The moments are spins alone, and a site's is that within a sphere whose radius is about 0.4 of its atom's shortest bond.", "The values with spin–orbit coupling rest on a further run, with no atom moved and the spins started along c. All the others leave it out.", "Nearly all the compounds of Am from which the hull is built are copies of like elements' compounds, so a missing competing phase is likelier than usual.", "A partly filled 5f shell has several states in r²SCAN, and a calculation can end in one that is up to 0.1 eV per atom above the lowest, with another gap and another ranking of the magnetic orders. In our tests against measurement, r²SCAN bound trivalent americium too weakly, by about 0.8 eV for each Am atom, and tetravalent by 0.4. So it can make americium divalent where it really isn't.", "The moments on americium are the spins alone, without the orbital moment. In trivalent americium, the usual kind, the orbital moment cancels the spin, so americium may really have no moment.", "r²SCAN puts the filled 5f levels of americium too high and the empty ones too low, so the real gap may be much wider than r²SCAN's, as it was by 1.5 to 2 eV in our tests of three dioxides.", "The ground state's two gaps alone don't show whether spin–orbit coupling has inverted the bands."], "caution": "Some of these results are doubtful; see the notes after them.", "structure": {"cell": {"a": 5.467, "b": 29.401, "c": 5.482}, "sites": [["K", "8c", 0, 0.2077, 0], ["Am", "8c", 0, 0.0717, 0.012], ["Ti", "4a", 0, 0, 0.4914], ["Ti", "8c", 0, 0.1391, 0.503], ["O", "8c", 0, 0.0645, 0.4816], ["O", "8c", 0, 0.1986, 0.4991], ["O", "8d", 0.2364, 0, 0.2127], ["O", "16e", 0.2464, 0.1256, 0.7536]], "relaxed_in": "r²SCAN", "starting_structure": "a guess, made by putting other elements into another crystal's structure, with its cell estimated from like compounds, by learned potentials and a fit to DFT's volumes"}, "values": {"magnetic_order": "ferromagnetic", "kind_of_order_is_decided_in_this_method": false, "net_moment_μB_per_formula_unit": 12.0, "magnetisation_T": 0.63, "site_moments_μB": {"Am": 5.6}, "with_spin_orbit": {"sizes_of_spin_moments_μB": {"Am": 5.42}, "net_spin_moment_μB_per_formula_unit": 11.68}, "without_it_on_the_same_k_points": {"sizes_of_spin_moments_μB": {"Am": 5.6}, "net_spin_moment_μB_per_formula_unit": 12.0}, "list_of_orders": [{"order": "parallel spins", "energy_meV_per_magnetic_atom": 0}, {"order": "spins opposed in none of the Am–Am pairs at 3.87 Å, none at 4.22 Å, none at 5.72 Å and all at 10.83 Å", "energy_meV_per_magnetic_atom": 0.0}, {"order": "spins opposed in all of the Am–Am pairs at 3.87 Å, all at 4.22 Å, none at 5.72 Å and all at 10.83 Å", "energy_meV_per_magnetic_atom": 5.6}, {"order": "spins opposed in all of the Am–Am pairs at 3.87 Å, all at 4.22 Å, none at 5.72 Å and none at 10.83 Å", "energy_meV_per_magnetic_atom": 5.6}]}, "ground_state": {"method": "r²SCAN", "program": "dft", "energy_above_hull_meV_per_atom": 13}, "notes_on_the_results": {"notes": ["By their coarse meshes of k-points, the list's energies can be several meV off.", "The magnetic order is undecided, since the lowest states are too close to rank with confidence. One of them has opposed spins and no net moment, and the values are for another. The pairs that O bridges at over 140° are Am–O–Am at 5.47 Å (169 to 171°) and 5.72 Å (171°).", "This is the lowest state found from ten collinear starts. The list's distances and energies, per Am, are from rougher runs with fewer k-points, on the structure relaxed from parallel spins. With the full k-points, and relaxed only where that promised a gain, the best other state lies within 0.1 meV per Am of it. The list leaves out further states, from +10.0 up."]}}